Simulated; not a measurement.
{"material": "amorphous Hf₃₁Si₂₅Al₂₂Y₂₂ oxide", "family": "amorphous high-κ oxides", "design": {"base": "Al", "second": "Hf", "second_percent": 31, "third": "Si", "third_percent": 25, "fourth": "Y", "fourth_percent": 22, "nitrogen": 0}, "nominal_atomic_percent": {"Al": 7.91, "Hf": 11.15, "O": 64.03, "Si": 8.99, "Y": 7.91}, "method": "One cell of this glass, which learned potentials quenched from the melt and DFT then relaxed. One cell's values scatter about the glass's. Springs kept the hot anions from pairing. So fast a quench leaves more disorder than a real glass has, and the composition may really crystallise or unmix. VASP then calculated the cells in r²SCAN+rVV10 at one k-point, without spin. A learned potential proposes how the ions follow a strain or a field, and directions in which it slides are pinned. That can leave one cell's modulus a fifth too high. The moduli are Voigt's averages, an upper bound. Neighbours are counted within 1.32 times the cation's usual distance to its three nearest anions, and their means are over the cations. The mean bond length averages each kind of bond's median. The formation energy is from the elements' crystals and molecules, with no correction. The electrons' responses are plain r²SCAN's. The spectrum is of independent electrons on a finer mesh, with the empty bands raised by HSE06's shift. Tauc's line is fitted where α is 30,000 to 200,000 per cm, and no gap is given where it ends well below the cells' lowest transitions. The index is at 633 nm, from ε∞ in a finite field, with that spectrum's dispersion.", "check_against_measurements": {"summary": "Against measurements on dense films and bulk glasses of oxides and oxynitrides, this method's mean error, and its root-mean-square error in a change, were: density 1% low and 5% (45 cases); Young's modulus 18% low and 21% (29 cases); index 1% high and 3% (34 cases); dielectric constant κ 3% low and 37% (76 cases); Tauc gap 13% low and 23% (31 cases, and 1 with no value). Over amorphous materials of all sorts, they were 1% high and 2% for 50 bond lengths, and 1% high and 13% for 53 coordination numbers. No formation energy or thermal conductivity was compared.", "properties": {"density": {"bar": "met", "least_change_taken_as_resolved": "12%"}, "Young's modulus": {"bar": "missed, with an error in a change of 21% (23% among films), against a bar of 11% and 64% for predicting no change", "least_change_taken_as_resolved": "26%"}, "refractive index": {"bar": "missed, with an error in a change of 4.1% among films, against a bar of 3.5% and 19% for predicting no change", "least_change_taken_as_resolved": "7%"}, "dielectric constant κ": {"bar": "missed, with an error in a change of 37% (45% among films), against a bar of 15% and 90% for predicting no change", "least_change_taken_as_resolved": "57%"}, "Tauc gap": {"bar": "missed, with an error in a change of 23%, against a bar of 9% and 39% for predicting no change", "least_change_taken_as_resolved": "26%"}, "mean bond length": {"bar": "missed, with an error in a change of 2.7% among films, against a bar of 2% and 22% for predicting no change", "least_change_taken_as_resolved": "4%"}, "mean coordination number": {"bar": "missed, with an error in a change of 13% (15% among films), against a bar of 10% and 69% for predicting no change", "least_change_taken_as_resolved": "17%"}}}, "atoms_in_the_cell": {"Al": 8, "Hf": 12, "O": 66, "Si": 9, "Y": 8}, "density_g_per_cm3": 5.622, "youngs_modulus_gpa": 103.672, "mean_coordination": 5.432, "mean_bond_length_angstrom": 2.018, "formation_energy_ev_per_atom": -3.464, "bulk_modulus_gpa": 92.581, "shear_modulus_gpa": 39.468, "failures": [], "structure_from_the_learned_potential": {"cubic_cell_side_angstrom": 10.961, "positions_angstrom": {"Al": [[9.197, 6.916, 0.088], [9.592, 8.32, 7.95], [0.339, 10.875, 9.088], [5.848, 1.266, 3.796], [2.935, 4.93, 5.46], [7.996, 4.63, 2.446], [10.484, 1.355, 2.219], [9.506, 1.797, 9.885]], "Hf": [[1.043, 7.6, 1.91], [2.747, 3.119, 2.684], [6.262, 8.577, 9.185], [8.458, 10.352, 0.334], [7.465, 2.314, 6.847], [6.527, 5.438, 10.933], [3.673, 10.101, 7.875], [2.851, 4.956, 10.769], [3.968, 6.293, 2.52], [10.86, 4.143, 0.928], [5.023, 4.459, 8.019], [9.61, 9.959, 3.619]], "O": [[7.826, 1.408, 10.778], [0.028, 8.485, 3.446], [7.74, 9.257, 3.63], [5.229, 10.601, 4.022], [1.741, 4.506, 1.525], [2.554, 8.38, 7.621], [5.536, 9.655, 7.486], [6.961, 4.797, 8.905], [5.725, 2.448, 8.294], [7.164, 3.723, 1.067], [9.999, 7.635, 9.566], [5.485, 6.591, 1.248], [1.488, 8.895, 0.481], [6.526, 1.377, 2.189], [0.502, 4.643, 6.859], [9.093, 5.466, 7.649], [2.026, 4.055, 4.296], [8.783, 3.012, 8.777], [0.038, 1.565, 8.612], [2.544, 1.104, 4.055], [4.855, 2.772, 3.974], [10.073, 1.047, 4.051], [10.661, 7.307, 6.859], [10.263, 2.257, 0.474], [9.098, 0.207, 1.962], [1.096, 10.472, 5.589], [0.719, 2.63, 2.552], [4.744, 6.515, 7.635], [10.78, 9.642, 7.999], [2.98, 1.215, 1.578], [2.486, 6.448, 6.171], [0.704, 10.927, 2.267], [8.958, 8.537, 0.999], [7.87, 8.642, 7.86], [6.867, 4.584, 3.729], [1.076, 2.051, 6.056], [1.053, 4.184, 10.093], [6.065, 3.971, 6.167], [8.124, 0.558, 7.392], [6.815, 1.257, 5.259], [2.79, 6.707, 0.852], [6.594, 9.64, 10.887], [4.269, 8.806, 9.633], [3.487, 3.11, 9.354], [9.334, 9.801, 5.577], [4.421, 5.276, 4.447], [9.167, 2.745, 6.042], [4.936, 8.096, 3.202], [3.082, 9.828, 2.652], [1.969, 10.348, 9.366], [9.583, 4.017, 2.579], [2.433, 6.2, 8.947], [7.291, 7.14, 10.208], [3.42, 9.121, 5.232], [2.282, 7.053, 3.416], [3.208, 0.711, 6.716], [4.769, 5.149, 10.006], [9.086, 5.092, 10.388], [9.878, 10.941, 10.116], [3.383, 4.068, 6.913], [4.058, 4.368, 1.701], [9.958, 5.525, 5.007], [10.759, 6.358, 0.965], [8.008, 6.151, 1.549], [4.249, 0.481, 9.411], [5.352, 2.235, 10.955]], "Si": [[6.746, 2.143, 0.809], [3.161, 6.839, 7.611], [4.194, 9.384, 3.872], [2.036, 0.819, 5.614], [10.292, 5.719, 6.548], [8.585, 4.616, 8.906], [4.708, 2.011, 9.497], [5.612, 4.124, 4.59], [2.211, 0.275, 2.664]], "Y": [[1.515, 3.226, 8.067], [1.176, 8.04, 9.46], [7.183, 10.022, 5.972], [10.702, 3.494, 4.579], [6.944, 8.063, 2.004], [1.351, 8.246, 5.322], [10.152, 0.696, 6.37], [3.36, 10.131, 0.133]]}}, "structure_relaxed_by_dft": {"cubic_cell_side_angstrom": 10.894, "positions_angstrom": {"Al": [[9.136, 6.897, 0.088], [9.561, 8.276, 7.894], [0.357, 10.8, 9.047], [5.819, 1.245, 3.789], [2.894, 4.913, 5.403], [7.967, 4.589, 2.44], [10.368, 1.378, 2.173], [9.435, 1.757, 9.799]], "Hf": [[1.042, 7.589, 1.936], [2.743, 3.062, 2.641], [6.176, 8.452, 9.084], [8.35, 10.286, 0.305], [7.424, 2.296, 6.83], [6.495, 5.414, 10.891], [3.627, 10.022, 7.733], [2.842, 4.92, 10.688], [3.929, 6.251, 2.506], [10.794, 4.132, 0.88], [5.012, 4.459, 7.971], [9.566, 9.934, 3.587]], "O": [[7.744, 1.394, 10.679], [0.018, 8.426, 3.465], [7.681, 9.231, 3.658], [5.165, 10.541, 3.978], [1.742, 4.48, 1.506], [2.477, 8.319, 7.599], [5.516, 9.599, 7.443], [6.93, 4.795, 8.859], [5.714, 2.464, 8.268], [7.124, 3.693, 1.059], [9.969, 7.597, 9.509], [5.442, 6.599, 1.235], [1.501, 8.908, 0.525], [6.485, 1.353, 2.182], [0.524, 4.642, 6.722], [9.054, 5.426, 7.591], [2.03, 4.013, 4.235], [8.726, 2.992, 8.723], [0.043, 1.557, 8.563], [2.537, 1.13, 3.998], [4.828, 2.747, 3.959], [9.977, 1.09, 4.022], [10.58, 7.267, 6.765], [10.182, 2.235, 0.447], [8.987, 0.223, 1.931], [1.135, 10.44, 5.531], [0.743, 2.579, 2.492], [4.765, 6.549, 7.617], [10.741, 9.597, 7.919], [2.941, 1.114, 1.536], [2.512, 6.44, 6.111], [0.618, 10.835, 2.305], [8.897, 8.503, 1.022], [7.83, 8.552, 7.804], [6.831, 4.564, 3.705], [1.067, 2.075, 6.005], [1.03, 4.161, 10.006], [6.05, 3.96, 6.139], [8.09, 0.549, 7.405], [6.788, 1.233, 5.243], [2.758, 6.686, 0.83], [6.482, 9.549, 10.807], [4.194, 8.694, 9.521], [3.451, 3.086, 9.302], [9.326, 9.746, 5.551], [4.396, 5.252, 4.42], [9.125, 2.739, 6.031], [4.888, 8.018, 3.265], [2.969, 9.693, 2.764], [1.989, 10.286, 9.299], [9.53, 3.922, 2.536], [2.443, 6.118, 8.875], [7.302, 7.094, 10.159], [3.46, 9.1, 5.363], [2.258, 6.993, 3.433], [3.226, 0.795, 6.673], [4.75, 5.13, 9.948], [9.07, 5.055, 10.337], [9.803, 10.838, 10.039], [3.379, 4.084, 6.864], [4.059, 4.341, 1.671], [9.815, 5.479, 4.918], [10.707, 6.345, 0.96], [7.974, 6.107, 1.553], [4.253, 0.452, 9.297], [5.273, 2.198, 0.017]], "Si": [[6.685, 2.124, 0.802], [3.159, 6.814, 7.562], [4.148, 9.309, 3.935], [2.056, 0.87, 5.567], [10.205, 5.686, 6.448], [8.55, 4.593, 8.856], [4.672, 1.985, 9.429], [5.579, 4.103, 4.568], [2.144, 0.228, 2.657]], "Y": [[1.505, 3.229, 7.994], [1.22, 7.971, 9.482], [7.171, 9.921, 5.949], [10.637, 3.451, 4.529], [6.905, 8.017, 2.06], [1.31, 8.219, 5.335], [10.108, 0.699, 6.358], [3.419, 10.07, 0.108]]}}, "run_times": ["melt and quench on the learned potential PET-MAD-S 1.6 (with VASP's single points, to correct its pressure), 6 runs (100 to 103 atoms): 5,615 to 7,184 s each on 4 vCPUs (AMD EPYC).", "r²SCAN+rVV10 relaxation in VASP, 6 runs (100 to 103 atoms): 289 to 721 s each on 16 vCPUs (AMD EPYC, Intel Xeon).", "r²SCAN response to a field in VASP, 4 runs (100 atoms): 1,105 to 2,549 s each on 16 vCPUs (AMD EPYC).", "r²SCAN+rVV10 force constants in VASP, 4 runs (100 atoms): 562 to 867 s each on 16 vCPUs (AMD EPYC).", "r²SCAN+rVV10 elastic constants in VASP, 6 runs (100 to 103 atoms): 742 to 1,368 s each on 16 vCPUs (AMD EPYC, Intel Xeon).", "HSE06 levels in VASP, 4 runs (100 atoms): 166 to 385 s each on 16 vCPUs (AMD EPYC).", "r²SCAN optical spectrum in VASP, 4 runs (100 atoms): 705 to 793 s each on 16 vCPUs (AMD EPYC)."]}